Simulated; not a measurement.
{"series": "The Al vacancy on RhAl (CsCl type)", "what_changes": "the face", "about": "These values are gathered from the members' own records, and the series may have further members that aren't given here. A pair of members is compared in the methods that have both. The methods disagree on it if two put it in opposite orders, each by more than any stated margin, and it's otherwise too close to tell if one is within that margin. Signs are counted likewise. A percentage is null where the mean size is within the margin. Agreement between methods doesn't show that they're right.", "quantities": [{"quantity": "its migration barrier in the easiest direction, in eV", "methods_and_checks": ["Plane-wave DFT, on the structures of each member's meta-GGA, which began from a learned potential's search. PBEsol and RPBE are single points. A migration barrier is the highest saddle of the lowest route found on which the defect advances without end, over the lowest form that has the same atoms, which needn't lie on that route. The faces are bare and relaxed, and are ideal cuts unless a note says otherwise. A plane's energy here is the mean of an ideal cut's two sides, so a single face of another plane can be lower. This method missed its lab check. The main method differed from 11 measured barriers of a metal's own adatom, on faces of Al, Cu, Ir, Rh and W, by 22% on average (9 too high), and gave no value for 1 more. Our limit for passing is 20%. Vacancies, formation energies and compounds' faces are unchecked."], "members": [{"member": "(100)"}, {"member": "(110)", "note": "Its cell has 80 sites.", "r²SCAN": 1.24, "PBEsol": 1.2, "RPBE": 1.12}, {"member": "(111)", "note": "Its cell has 99 sites. In r²SCAN the Al adatom on (111) forms for under 0.15 eV, so in equilibrium this face wouldn't stay as it was cut.", "r²SCAN": 1.44, "PBEsol": 1.48, "RPBE": 1.27}, {"member": "(210)", "note": "Its cell has 84 sites.", "r²SCAN": 1.3, "PBEsol": 1.24, "RPBE": 1.15}, {"member": "(211)", "note": "Its cell has 64 sites. In r²SCAN the Al adatom on (211) forms for under 0.15 eV, so in equilibrium this face wouldn't stay as it was cut. In r²SCAN the Rh vacancy on (211) forms for under 0.15 eV, so in equilibrium this face wouldn't stay as it was cut.", "r²SCAN": 1.66, "PBEsol": 1.64, "RPBE": 1.57}]}, {"quantity": "its activation energy in the easiest direction, with its effective formation from the bulk at the exact composition, in eV", "methods_and_checks": ["Plane-wave DFT, on the structures of each member's meta-GGA, which began from a learned potential's search. PBEsol and RPBE are single points. A migration barrier is the highest saddle of the lowest route found on which the defect advances without end, over the lowest form that has the same atoms, which needn't lie on that route. The faces are bare and relaxed, and are ideal cuts unless a note says otherwise. A plane's energy here is the mean of an ideal cut's two sides, so a single face of another plane can be lower. This method missed its lab check. The main method differed from 11 measured barriers of a metal's own adatom, on faces of Al, Cu, Ir, Rh and W, by 22% on average (9 too high), and gave no value for 1 more. Our limit for passing is 20%. Vacancies, formation energies and compounds' faces are unchecked."], "members": [{"member": "(110)", "note": "Its cell has 80 sites.", "r²SCAN": 3.1, "PBEsol": 3.16, "RPBE": 2.71}, {"member": "(111)", "note": "Its cell has 99 sites. In r²SCAN the Al adatom on (111) forms for under 0.15 eV, so in equilibrium this face wouldn't stay as it was cut.", "r²SCAN": 2.03, "PBEsol": 2.18, "RPBE": 1.72}, {"member": "(210)", "note": "Its cell has 84 sites.", "r²SCAN": 1.77, "PBEsol": 1.7, "RPBE": 1.45}, {"member": "(211)", "note": "Its cell has 64 sites. In r²SCAN the Al adatom on (211) forms for under 0.15 eV, so in equilibrium this face wouldn't stay as it was cut. In r²SCAN the Rh vacancy on (211) forms for under 0.15 eV, so in equilibrium this face wouldn't stay as it was cut.", "r²SCAN": 2.89, "PBEsol": 2.92, "RPBE": 2.59}], "agreement": {"margin": 0.05, "all methods": {"on_each_member's_sign": {"agree": 4, "disagree": 0}, "on_each_pair's_order": {"agree": 6, "disagree": 0}}, "PBEsol against r²SCAN": {"on_each_member's_sign": {"agree": 4, "disagree": 0}, "on_each_pair's_order": {"agree": 6, "disagree": 0}, "mean_difference": 0.0425, "mean_absolute_difference_as_percent_of_the_mean_size": 3.2, "mean_absolute_difference_in_changes_between_members_as_percent_of_their_mean_size": 14.2}, "RPBE against r²SCAN": {"on_each_member's_sign": {"agree": 4, "disagree": 0}, "on_each_pair's_order": {"agree": 6, "disagree": 0}, "mean_difference": -0.33, "mean_absolute_difference_as_percent_of_the_mean_size": 13.5, "mean_absolute_difference_in_changes_between_members_as_percent_of_their_mean_size": 5.8}}}]}